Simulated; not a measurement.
{"formula": "Mg2PdO4", "space_group": "Imma", "property": "refractive index and optical absorption", "method": {"name": "r²SCAN by independent particles, moved to HSE06's gap, without excitons, local fields, phonons or spin–orbit coupling", "program": "dft", "known_error": "In our tests on 54 crystals with direct gaps over 1.2 eV, it missed the refractive index measured below the gap by 3% on average, while Abbe numbers were about a quarter too high, and absorption near the edge was often only half the measured."}, "notes": ["The onsets share the error of HSE06's gap. We have no test on such crystals, and in our tests on nine compounds of Pd, Pt or Ir without moments, none an oxide, fluoride or chloride, HSE06 missed the measured gap by 0.3 eV on average, either way.", "Coordinates of k are in the reciprocal axes of the conventional cell."], "caution": "Some of these results are doubtful; see the notes after them.", "structure": {"cell": {"a": 5.928, "b": 6.043, "c": 8.519}, "sites": [["Mg", "4c", 0.25, 0.25, 0.25], ["Mg", "4e", 0, 0.25, 0.6425], ["Pd", "4a", 0, 0, 0], ["O", "8h", 0, 0.0194, 0.2355], ["O", "8i", 0.2265, 0.25, 0.0029]], "relaxed_in": "r²SCAN", "starting_structure": "a calculated one, made by putting other elements into a structure from the Materials Project or the Crystallography Open Database and relaxing it with the learned potential PET-OMat"}, "values": {"refractive_index_at_long_wavelengths": 2.21, "electronic_permittivity": 4.9, "refractive_index_at_589_nm": 2.33, "refractive_index_at_589_nm_by_polarisation": {"along a": 2.21, "along b": 2.39, "along c": 2.38}, "birefringence_at_long_wavelengths": 0.167, "birefringence_at_589_nm": 0.181, "abbe_number": null, "onset_of_direct_absorption_at_1_per_μm_eV": 3.16, "onset_above_band_gap_eV": 0.69, "onset_of_direct_absorption_at_10_per_μm_eV": 3.66, "direct_absorption_at_589_nm_per_μm": 0, "efficiency_of_an_ideal_solar_cell_0.5_μm_thick_by_direct_absorption_percent": 2.9}, "ground_state": {"method": "r²SCAN", "program": "dft", "energy_above_hull_meV_per_atom": 17, "magnetic_order": "none"}, "notes_on_the_results": {"notes": ["Every transition is moved up by 1.32 eV, which makes the least direct gap 2.54 eV, as in HSE06. The band gap in HSE06 is 2.46 eV, and without phonons nothing is absorbed between the two.", "The transition across r²SCAN's least direct gap, at the zone-boundary point k = (0, 0, 1), is forbidden or nearly so: its Kane energy 2|p|²/m is under 0.01 eV. The first transition at that point whose mean Kane energy is 1 eV or more lies 2.33 eV higher.", "Direct absorption that is under 1 per μm, but can still matter in a thick piece, begins at the least direct gap of 2.54 eV.", "Some polarisation reaches 1 per μm at 3.06 eV, and at 3.25 eV all of them do, a spread of 0.19 eV. By axis, it is first reached at 3.18 eV along a, 3.25 eV along b and 3.06 eV along c. In between, the strongest absorption falls back to 1.4 per μm, at 3.22 eV.", "Up to 10 eV, the mean ε₂, smoothed, has peaks of 8.6 at 5.1 eV and 9.0 at 5.9 eV.", "The mean index rises by 0.1023 from 656 to 486 nm, for an Abbe number of 13.0, which doesn't count, since the crystal absorbs at or near those wavelengths.", "Sunlight (AM1.5G) offers 6.7 mA/cm² above the band gap of 2.46 eV, of which a film 500 nm thick on a mirror, with no reflection at its front, absorbs 1.5 by direct transitions. With only the radiative loss of a perfect absorber with that gap, a film's efficiency would be 2.9%. That is as uncertain as the absorption near the edge.", "The shift exceeds the gap that it corrects, so the strength of the absorption near the edge is uncertain.", "The remaining notes are on the crystal's structure and ground state.", "The crystal lies 17 meV per atom above another structure of this formula, one built by analogy with a form of Ni₂PdO₄, in space group Cmmm.", "In our tests on compounds of Rh, Ir, Pd, Pt or Au with oxygen or a halogen, so narrow a gap in r²SCAN was typically 45 to 65% narrower than HSE06's, which may itself be too wide."]}, "run_times": {"this_property": ["HSE06 single point with band energies (14 atoms, 5×5×5 k-mesh, bands at 6 k-points): 21 s on 16 vCPUs (AMD EPYC).", "r²SCAN single point with independent-particle optics, 2 runs (14 atoms, 5×5×5 k-mesh): 12 s (1 k-point for the optics, 28 empty bands) and 3.0 min (47 empty bands) on 4 vCPUs (AMD EPYC).", "Together these used 18 vCPU-minutes."]}}